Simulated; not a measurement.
{"formula": "Ta3W2Ru", "space_group": "P4/mmm", "property": "Mössbauer parameters", "of": {"nucleus": "99Ru"}, "method": {"name": "r²SCAN", "program": "dft", "known_error": "In our tests its isomer shifts missed 11 measured ones by 0.06 mm/s on average, of a range of 1.9."}, "notes": ["The parameters are for atoms at rest. Velocities are for the γ ray of 89.4 keV. The coupling is eQVzz, for the excited level's tabulated quadrupole moment Q of +231 mb (Stone, IAEA, INDC(NDS)-0833, 2021).", "The isomer shift is against Ru metal, from the density at the nucleus by a straight line that is fitted to the measured shifts of 11 sites. Four of those are complex ions, which we calculated in salts of our own choice. We haven't compared this nucleus's calculated couplings with measured ones.", "Spin–orbit coupling is left out, which can move the gradients at and beside Ta and W. In our tests it moved some heavy elements' by next to nothing, and Bi's in Bi₂Se₃ by over half."], "values": {"sites": {"Ru": {"isomer_shift_mm_per_s": -0.05, "quadrupole_coupling_mm_per_s": -0.45, "Vzz_1e21_V_per_m2": -5.85, "asymmetry": 0, "Vzz_axis": "along c"}}}, "structure": {"cell": {"a": 3.2, "c": 9.646}, "sites": [["Ta", "1a", 0, 0, 0], ["Ta", "2g", 0, 0, 0.3343], ["W", "2h", 0.5, 0.5, 0.1693], ["Ru", "1d", 0.5, 0.5, 0.5]], "relaxed_in": "r²SCAN", "starting_structure": "a calculated one from the Open Quantum Materials Database"}, "ground_state": {"method": "r²SCAN", "program": "dft", "energy_above_hull_meV_per_atom": 11, "magnetic_order": "none"}, "notes_on_the_results": {"notes": ["By Löwdin's projections, Ru's d orbitals hold 7.33 electrons, and dxy + dx²−y² − (dxz + dyz)/2 − dz² is +0.04, with z along the axis of Vzz. These counts move charge from anions to cations, so they compare only between sites with like neighbours, and to about 0.03 electron. A positive imbalance makes Vzz more positive, but uneven p orbitals, which aren't counted, often outweigh it."]}, "run_times": {"this_property": ["r²SCAN single point with electric field gradients (6 atoms, 3,888 k-points): 11 s on 16 vCPUs (AMD EPYC).", "r²SCAN single point with electric field gradients (6 atoms, 1,960 k-points): 17 s on 4 vCPUs (AMD EPYC).", "r²SCAN single point (6 atoms, 864 k-points): 13 s on 4 vCPUs (AMD EPYC).", "Together these used 4.9 vCPU-minutes."]}}